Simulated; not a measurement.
{"material": "amorphous Si₆₈Ge₃₂ oxide", "family": "silicate glasses and oxynitrides", "design": {"base": "Si", "second": "Ge", "second_percent": 32, "third": null, "third_percent": 0, "fourth": null, "fourth_percent": 0, "nitrogen": 0}, "nominal_atomic_percent": {"Ge": 10.67, "O": 66.67, "Si": 22.67}, "method": "One cell of this glass, which learned potentials quenched from the melt and DFT then relaxed. One cell's values scatter about the glass's. Springs kept the hot anions from pairing. So fast a quench leaves more disorder than a real glass has, and the composition may really crystallise or unmix. VASP then calculated the cells in r²SCAN+rVV10 at one k-point, without spin. A cell counts as relaxed if no force is over 0.15 eV/Å. A learned potential proposes how the ions follow a strain or a field, and directions in which it slides are pinned. That can leave one cell's modulus a fifth too high. The moduli are Voigt's averages, an upper bound. Neighbours are counted within 1.32 times the cation's usual distance to its three nearest anions, and their means are over the cations. The mean bond length averages each kind of bond's median. The formation energy is from the elements' crystals and molecules, whose runs had their own cutoff and k-meshes, with no correction. The electrons' responses are plain r²SCAN's. The spectrum is of independent electrons on a finer mesh, with the empty bands raised by HSE06's shift. Tauc's line is fitted where α is 30,000 to 200,000 per cm, and no gap is given where it ends well below the cells' lowest transitions. The index is at 633 nm, from ε∞ in a finite field, with that spectrum's dispersion.", "check_against_measurements": {"summary": "Against measurements on dense films and bulk glasses of oxides and oxynitrides, this method's mean error, and its root-mean-square error in a change, were: density 1% low and 5% (45 cases); Young's modulus 18% low and 21% (29 cases); index 1% high and 3% (34 cases); dielectric constant κ 3% low and 37% (76 cases); Tauc gap 13% low and 23% (31 cases, and 1 with no value). Over amorphous materials of all sorts, they were 1% high and 2% for 50 bond lengths, and 1% high and 13% for 53 coordination numbers. No formation energy or thermal conductivity was compared.", "properties": {"density": {"bar": "met", "least_change_taken_as_resolved": "12%"}, "Young's modulus": {"bar": "missed, with an error in a change of 21% (23% among films), against a bar of 11% and 64% for predicting no change", "least_change_taken_as_resolved": "26%"}, "refractive index": {"bar": "missed, with an error in a change of 4.1% among films, against a bar of 3.5% and 19% for predicting no change", "least_change_taken_as_resolved": "7%"}, "dielectric constant κ": {"bar": "missed, with an error in a change of 37% (45% among films), against a bar of 15% and 90% for predicting no change", "least_change_taken_as_resolved": "57%"}, "Tauc gap": {"bar": "missed, with an error in a change of 23%, against a bar of 9% and 39% for predicting no change", "least_change_taken_as_resolved": "26%"}, "mean bond length": {"bar": "missed, with an error in a change of 2.7% among films, against a bar of 2% and 22% for predicting no change", "least_change_taken_as_resolved": "4%"}, "mean coordination number": {"bar": "missed, with an error in a change of 13% (15% among films), against a bar of 10% and 69% for predicting no change", "least_change_taken_as_resolved": "17%"}}}, "atoms_in_the_cell": {"Ge": 11, "O": 68, "Si": 23}, "density_g_per_cm3": 2.837, "youngs_modulus_gpa": 63.567, "mean_coordination": 4.0, "mean_bond_length_angstrom": 1.661, "formation_energy_ev_per_atom": -2.581, "bulk_modulus_gpa": 32.596, "shear_modulus_gpa": 27.05, "failures": [], "structure_from_the_learned_potential": {"cubic_cell_side_angstrom": 11.482, "positions_angstrom": {"Ge": [[3.8, 0.69, 6.275], [3.574, 1.611, 1.355], [5.673, 1.192, 8.752], [6.688, 8.907, 7.318], [4.768, 2.719, 3.973], [1.33, 11.16, 0.354], [1.378, 2.743, 6.435], [0.958, 7.206, 10.275], [6.041, 11.379, 0.363], [2.126, 5.092, 8.387], [9.945, 1.52, 7.47]], "O": [[10.245, 7.273, 1.986], [9.806, 1.184, 9.197], [4.776, 6.542, 5.994], [9.192, 5.516, 6.342], [6.827, 10.268, 6.136], [7.943, 3.975, 4.704], [1.467, 7.668, 2.784], [2.927, 10.852, 5.498], [4.588, 0.193, 7.779], [10.547, 3.87, 4.827], [8.792, 2.064, 3.171], [5.582, 6.023, 3.592], [1.497, 8.422, 9.174], [5.149, 2.818, 9.091], [7.604, 9.993, 8.412], [1.343, 4.412, 6.984], [10.858, 7.542, 10.864], [7.857, 7.209, 3.035], [3.55, 2.709, 2.702], [2.954, 6.127, 4.202], [4.955, 0.584, 1.531], [7.09, 1.108, 7.729], [2.747, 3.768, 9.299], [10.092, 0.245, 1.94], [11.324, 2.585, 2.628], [10.262, 7.793, 6.868], [0.816, 9.632, 1.081], [4.854, 1.317, 5.016], [4.461, 4.107, 4.979], [4.589, 4.712, 10.933], [8.225, 4.284, 1.982], [0.059, 0.686, 11.177], [6.262, 5.917, 1.12], [11.24, 10.425, 9.268], [2.196, 10.695, 10.365], [3.324, 6.343, 8.143], [5.646, 8.232, 2.118], [8.285, 4.405, 10.685], [2.862, 8.343, 6.426], [1.876, 10.478, 7.728], [2.149, 0.63, 1.527], [0.862, 5.728, 9.395], [10.339, 5.12, 0.578], [6.494, 6.181, 9.933], [8.527, 6.889, 11.396], [8.866, 9.433, 2.022], [9.197, 0.111, 6.717], [4.575, 7.372, 11.297], [5.101, 8.385, 7.809], [0.147, 1.664, 7.051], [0.827, 5.006, 3.206], [9.583, 2.537, 0.669], [2.866, 2.015, 6.908], [0.585, 9.385, 5.668], [7.525, 0.023, 1.238], [6.244, 2.872, 3.064], [9.915, 8.431, 4.314], [3.308, 9.079, 1.401], [8.913, 6.338, 8.81], [9.167, 2.984, 6.933], [9.377, 10.709, 11.096], [1.866, 7.212, 0.276], [1.414, 2.836, 4.697], [0.467, 6.851, 5.026], [3.606, 2.3, 11.243], [7.603, 7.515, 6.851], [6.195, 0.666, 10.312], [5.499, 9.776, 11.472]], "Si": [[11.04, 8.127, 5.462], [9.084, 4.073, 0.591], [6.388, 6.836, 2.464], [3.995, 7.406, 7.107], [7.708, 11.167, 7.223], [8.977, 10.801, 1.191], [4.059, 3.404, 10.153], [8.077, 5.946, 10.139], [7.775, 3.321, 3.23], [9.213, 4.054, 5.711], [9.2, 8.117, 2.892], [1.84, 8.39, 1.398], [4.75, 8.63, 0.83], [5.466, 6.032, 11.19], [4.434, 5.698, 4.665], [0.291, 3.599, 3.805], [1.422, 6.402, 3.794], [9.007, 6.813, 7.253], [9.99, 1.843, 2.097], [10.436, 0.036, 10.164], [1.325, 10.027, 9.158], [10.038, 6.722, 0.493], [2.044, 9.735, 6.301]]}}, "structure_relaxed_by_dft": {"cubic_cell_side_angstrom": 11.403, "positions_angstrom": {"Ge": [[3.821, 0.646, 6.222], [3.532, 1.596, 1.372], [5.649, 1.209, 8.689], [6.624, 8.875, 7.296], [4.759, 2.694, 3.957], [1.297, 11.095, 0.368], [1.398, 2.702, 6.376], [0.935, 7.179, 10.205], [6.015, 11.329, 0.366], [2.072, 5.045, 8.334], [9.876, 1.522, 7.405]], "O": [[10.186, 7.176, 1.989], [9.701, 1.178, 9.124], [4.776, 6.491, 6.009], [9.166, 5.531, 6.265], [6.756, 10.202, 6.073], [7.889, 3.969, 4.666], [1.487, 7.641, 2.814], [2.955, 10.741, 5.416], [4.593, 0.149, 7.74], [10.495, 3.834, 4.773], [8.751, 2.04, 3.153], [5.522, 5.97, 3.575], [1.536, 8.384, 9.126], [5.071, 2.824, 8.999], [7.547, 9.981, 8.361], [1.345, 4.386, 6.892], [10.755, 7.543, 10.784], [7.793, 7.125, 3.023], [3.521, 2.721, 2.7], [2.933, 6.059, 4.245], [4.919, 0.574, 1.551], [7.048, 1.158, 7.633], [2.627, 3.694, 9.254], [10.058, 0.207, 1.935], [11.274, 2.567, 2.564], [10.207, 7.79, 6.871], [0.765, 9.558, 1.068], [4.883, 1.271, 4.966], [4.467, 4.053, 5.01], [4.475, 4.679, 10.852], [8.209, 4.267, 1.957], [0.046, 0.712, 11.094], [6.178, 5.853, 1.102], [11.185, 10.372, 9.183], [2.206, 10.666, 10.312], [3.31, 6.274, 8.152], [5.599, 8.182, 2.088], [8.199, 4.344, 10.589], [2.828, 8.248, 6.405], [1.91, 10.432, 7.659], [2.104, 0.622, 1.572], [0.791, 5.714, 9.301], [10.29, 5.069, 0.502], [6.411, 6.124, 9.842], [8.439, 6.826, 11.329], [8.8, 9.328, 1.998], [9.139, 0.122, 6.619], [4.507, 7.338, 11.195], [5.05, 8.345, 7.821], [0.167, 1.632, 7.007], [0.841, 4.977, 3.159], [9.506, 2.478, 0.636], [2.891, 1.981, 6.852], [0.589, 9.34, 5.608], [7.493, 0.036, 1.256], [6.207, 2.869, 3.006], [9.828, 8.365, 4.307], [3.265, 9.055, 1.366], [8.858, 6.283, 8.757], [9.12, 3.006, 6.894], [9.313, 10.608, 11.01], [1.812, 7.13, 0.31], [1.437, 2.784, 4.636], [0.448, 6.787, 5.023], [3.567, 2.228, 11.156], [7.544, 7.487, 6.827], [6.208, 0.735, 10.259], [5.468, 9.734, 11.359]], "Si": [[10.963, 8.082, 5.447], [9.033, 4.021, 0.551], [6.323, 6.776, 2.442], [3.969, 7.343, 7.114], [7.646, 11.123, 7.136], [8.927, 10.701, 1.186], [3.97, 3.359, 10.076], [7.991, 5.89, 10.061], [7.74, 3.304, 3.196], [9.169, 4.059, 5.659], [9.136, 8.028, 2.884], [1.809, 8.34, 1.406], [4.707, 8.596, 0.801], [5.376, 5.982, 11.096], [4.42, 5.641, 4.689], [0.318, 3.564, 3.754], [1.42, 6.357, 3.798], [8.955, 6.794, 7.217], [9.938, 1.807, 2.07], [10.354, 0.04, 10.081], [1.356, 9.992, 9.093], [9.964, 6.67, 0.477], [2.051, 9.661, 6.242]]}}, "run_times": ["melt and quench on the learned potential PET-MAD-S 1.6 (with VASP's single points, to correct its pressure), 5 runs (102 atoms): 5,595 to 11,861 s each on 4 vCPUs (AMD EPYC).", "r²SCAN+rVV10 relaxation in VASP, 6 runs (99 to 102 atoms): 552 to 1,720 s each on 16 vCPUs (AMD EPYC, Intel Xeon).", "r²SCAN response to a field in VASP, 4 runs (99 to 102 atoms): 1,088 to 2,840 s each on 16 vCPUs (AMD EPYC, Intel Xeon).", "r²SCAN response to a field in VASP (again, by damped steps, as the Born charges had missed their sum rule), 3 runs (99 to 102 atoms): 1,404 to 6,089 s each on 16 vCPUs (AMD EPYC, Intel Xeon).", "r²SCAN+rVV10 force constants in VASP, 4 runs (99 to 102 atoms): 1,093 to 2,295 s each on 16 vCPUs (AMD EPYC, Intel Xeon).", "r²SCAN+rVV10 elastic constants in VASP, 6 runs (99 to 102 atoms): 1,538 to 4,290 s each on 16 vCPUs (AMD EPYC, Intel Xeon).", "HSE06 levels in VASP, 4 runs (99 to 102 atoms): 251 to 261 s each on 16 vCPUs (AMD EPYC).", "r²SCAN optical spectrum in VASP, 4 runs (99 to 102 atoms): 524 to 678 s each on 16 vCPUs (AMD EPYC, Intel Xeon).", "melt and quench on the learned potential PET-MAD-S 1.6 (99 atoms): 3,506 s on 4 vCPUs (Intel Xeon)."]}